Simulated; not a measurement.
{"formula": "BaAu2P", "space_group": "I-4m2", "property": "plasma frequency and Fermi velocity", "method": {"name": "r²SCAN+rVV10", "program": "The DFT code and BoltzTraP2 26.3.1", "known_error": "In our tests on 28 metals, its plasma frequencies missed the measured ones by 13% in the median and were mostly too high, most of all in the magnets Fe and FeSn, at 1.7 and 2.6 times the measured."}, "notes": ["BoltzTraP2 interpolated the bands from 180 irreducible k-points. The sums over the Fermi surface are at 300 K, without spin–orbit coupling. The plasma frequency is Drude's, unscreened. All electrons are taken to have one mean free path λ, which isn't calculated. Correlations that make electrons heavier are left out."], "structure": {"cell": {"a": 4.431, "c": 9.879}, "sites": [["Ba", "2a", 0, 0, 0], ["Au", "4e", 0, 0, 0.3515], ["P", "2c", 0, 0.5, 0.25]], "relaxed_in": "r²SCAN+rVV10", "starting_structure": "a calculated one from the Alexandria database"}, "values": {"plasma_frequency_eV": 3.32, "rms_fermi_velocity_1e5_m_per_s": 4.92, "resistivity_times_mean_free_path_1e-16_ohm_m2": 23.3, "lowest_plasma_frequency_eV": 2.77, "highest_plasma_frequency_eV": 4.2, "resistivity_times_mean_free_path_along_best_axis_1e-16_ohm_m2": 17.2, "resistivity_times_mean_free_path_along_worst_axis_1e-16_ohm_m2": 28.2}, "ground_state": {"method": "r²SCAN+rVV10", "program": "dft", "energy_above_hull_meV_per_atom": 33, "magnetic_order": "none"}, "notes_on_the_results": {"notes": ["The plasma frequency is 2.77 eV in the ab plane and 4.20 along c, with a root mean square of 3.32. On their own k-mesh, these sums have 0.42 states per eV and atom at the Fermi level.", "The resistivity times λ is 28.2 × 10⁻¹⁶ Ω m² in the ab plane and 17.2 along c, with a harmonic mean of 23.3."]}, "run_times": {"this_property": ["r²SCAN+rVV10 single point with band energies, 3 runs (4 atoms, 512 k-points): from 18 s (bands at 89 k-points) to 29 s (bands at 320 k-points) on 4 vCPUs (AMD EPYC), summing to 69 s.", "BoltzTraP2, band interpolation and Boltzmann transport, 2 runs (4 atoms, 2 bands): 4 s (89 irreducible k-points) and 4 s (180 irreducible k-points) on 4 vCPUs (AMD EPYC).", "Together these used 5.1 vCPU-minutes."]}}